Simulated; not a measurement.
{"step": "Si2H6* → 2 SiH3*", "covered_by": "Cl*, 10 in the cell, or 8.1 a nm²", "face": "tetragonal MoSi₂(112)", "about": "Part of a network of reactions for the thermal atomic layer deposition of MoSi2 on itself. The slab was cut from the crystal at rev-vdW-DF2's lattice (a = 3.215, c = 7.867 Å), and is 8.3 Å thick, with its lowest 57% of atoms held and Si outermost. In rev-vdW-DF2 it had the lowest surface energy of 19 endings of 9 low-index faces that aren't polar, each in its smallest cell, at chemical potentials midway between those of the film's equilibria with its two neighbouring solids. In rev-vdW-DF2's tests of this slab with Cl, CO and an adatom, a finer k-mesh than the energies' moved an energy of adsorption by up to 0.02 eV (1.8%), a wider cell (where the site was the same) by 0.03 eV (2.3%), and more held layers by 0.09 eV (7.4%), where the percentages are of those energies' mean size. Its outer atoms shift off their symmetric places, in patterns that lie within 0.02 eV a cell of one another. The film is taken to be this form of the crystal, though it may grow in another, or be amorphous.", "method": "Plane-wave PAW DFT in our DFT code. rev-vdW-DF2 made the structures and vibrations, from starts that learned potentials proposed, and r²SCAN+rVV10, optB88-vdW and RPBE are single points on those structures. optB88-vdW is close kin to rev-vdW-DF2, so their agreement shows little. RPBE has no dispersion, so it binds large fragments too weakly, to the slab and to each other. A star marks what is adsorbed. Energies are electronic, with no zero-point energy unless they say so. PET-MAD ran with D3 dispersion. The slab is Mo24Si60, with its lowest 48 atoms held, in a cell of 1.24 nm² by 27.5 Å, with a dipole correction. Its k-mesh is 2×2 shifted for structures and 3×3 for energies, which are extrapolated from a Gaussian smearing of 0.2 eV. Each energy had a search for lower electronic states. rev-vdW-DF2's also tested for a magnet, and the other methods have spin only where it found one. In a bond or a structure the slab's atoms are marked (s) and the layer's (l), and z is from the slab's highest atom under the layer alone. Atoms count as bonded within 1.22 times the sum of their covalent radii plus 0.1 Å, and hollows of different stacking aren't told apart. Wavenumbers are with the slab held still, so by the reduced mass the stretch of a bond to one of its atoms is too low, by up to about half where that atom is much the lighter. The layer is held still too, so the stretch of a heavy atom's bond to one of its light atoms can be several times too low. The layer's copies are spectators, and whatever the equation names is added to them. Every structure has that same count, which stay whole on the slab but are arranged anew, and its energy is taken against the layer alone, as its own search arranged it, which needn't be the lowest way. What is added can squeeze the spectators into the rest of a small cell, which can cost more than on a wide face at this coverage. Only a metal atom that is added, bare or in a complex, may bond to spectators, and not if one of its ligands is their like. Any other bond to one counts as another species, and so as another step. Whether such a layer would form, or last at a process's temperature, isn't tested here. Each reactant and product is at its lowest found, in a cell of its own with the whole layer. But Si2H6* was sought by landing the free molecule, so a lower form may lie behind a barrier. A path may pass through such a form, and the values still count from the given one.", "the_layer_alone_in_rev-vdW-DF2": {"copies_by_their_bonds": {"Cl to 1 Si": 7, "Cl to 1 Mo and 1 Si": 3}, "it_rebuilds_the_face": "It moves atoms of the slab by up to about 1.3 Å."}, "search": "The learned potential PET-MAD began 36 scans and 80 guesses with the bonds half made, tried tops in 64 further arrangements of the spectators, and refined the lowest.", "known_errors": ["Against 15 barriers of small molecules on Ru, Rh, Ir and NiAl, derived from measurements (three are those of functionals that match molecular beams, one of them RPBE), the mean absolute error was 0.41 eV (46% of the mean size) in rev-vdW-DF2, 0.50 (55%) in r²SCAN+rVV10, 0.35 (39%) in optB88-vdW and 0.16 (18%) in RPBE. On average rev-vdW-DF2 put the 7 from the gas 0.56 eV (77%) too low, the 5 splittings on the surface 0.29 eV (31%) too low and the 3 recombinations 0.28 eV (22%) too high. In rev-vdW-DF2, 29 differences between them of over 0.2 eV (0.87 on average) were 58% off, and 86% had the right sign. So rev-vdW-DF2 missed our pass mark (0.2 eV and 25%, with differences under 50% off and 85% right in sign). RPBE met it. Trends between faces are barely tested. No measured case had a halogen, a precursor or a large ligand, or was on Mo or a silicide.", "That check is of clean faces. Among spectators only two values were checked, water's binding among O on Ru and CO's barrier to burning among O on Rh (with 0.44 of a layer, against the measured 0.5), and the mean absolute error was 0.18 eV (20% of the mean size) in rev-vdW-DF2, 0.33 (37%) in r²SCAN+rVV10, 0.18 (21%) in optB88-vdW and 0.27 (30%) in RPBE. These are too few for a pass.", "A lower arrangement may exist. A fragment that is no step's reactant has seldom had such a start.", "Of 161 random states and tops on covered faces, a search twice as long from another seed found one lower by over 0.1 eV for 29 (18%), by 1.12 eV at most, and only a higher one for 25. It found one for 1 of the 2 that had none.", "In 14 random cases with no spin in the narrower cells, VASP's r²SCAN+rVV10 gave the saddles' heights over their two ends within 0.008 eV of this program's on average (1.0% of their mean size), and 0.04 eV at worst."], "outcome": "Its barrier is unknown, which doesn't show that the step is slow. At the top that was found, a spectator had reacted or been pushed off, or an atom of the slab had left its site. That may mean that the layer leaves it no room or reacts with it, or only that the search failed.", "reaction_energy_eV": {"covered": {"rev-vdW-DF2": 0.66, "r²SCAN+rVV10": 0.75, "optB88-vdW": 0.93, "RPBE": 1.5, "range": "0.84 eV, 88% of their mean size (0.27 eV without RPBE)", "signs": "agree"}, "clean": {"rev-vdW-DF2": -1.29, "r²SCAN+rVV10": -1.45, "optB88-vdW": -1.28, "RPBE": -1.35}}, "notes_on_the_results": {"doubts": ["Si2H6*, with the layer, moves an atom of the slab by about 1.36 Å, so it doesn't simply lie on the face as that was cut.", "SiH3*, with the layer, moves an atom of the slab by about 1.77 Å, so it doesn't simply lie on the face as that was cut."]}, "run_times": ["a search for a fragment's layers with the learned potential PET-MAD (102 atoms): 1,778 s on 16 vCPUs (AMD EPYC).", "anneals by molecular dynamics, and relaxations with a learned potential, and not DFT (94 atoms): 93 s on one shared H100.", "relaxations with a learned potential, and not DFT (94 atoms): 1 s on one shared H100.", "rev-vdW-DF2 relaxation of a slab in our DFT code, 4 runs (94 atoms): 45 to 57 s each on 16 vCPUs (AMD EPYC).", "rev-vdW-DF2 single point on a slab in our DFT code, with a search for lower electronic states, 4 runs (94 to 102 atoms): 84 to 444 s each on 16 vCPUs (AMD EPYC, Intel Xeon).", "a search for a fragment's poses with the learned potential PET-MAD (92 atoms): 175 s on 16 vCPUs (AMD EPYC).", "a search for a step's saddles with the learned potential PET-MAD, 2 runs (92 to 102 atoms): 747 to 2,577 s each on 16 vCPUs (AMD EPYC, Intel Xeon).", "a search for a fragment's poses among spectators with the learned potential PET-MAD (102 atoms): 913 s on 16 vCPUs (AMD EPYC).", "rev-vdW-DF2 search for a saddle and its ends in our DFT code, with the learned potential PET-MAD choosing the steps (102 atoms): 646 s on 16 vCPUs (AMD EPYC).", "r²SCAN+rVV10 single point on a slab in our DFT code, with a search for lower electronic states, 2 runs (94 to 102 atoms): 165 to 399 s each on 16 vCPUs (AMD EPYC, Intel Xeon).", "optB88-vdW single point on a slab in our DFT code, with a search for lower electronic states, 2 runs (94 to 102 atoms): 60 to 85 s each on 16 vCPUs (Intel Xeon).", "RPBE single point on a slab in our DFT code, with a search for lower electronic states, 2 runs (94 to 102 atoms): 34 to 41 s each on 16 vCPUs (AMD EPYC).", "rev-vdW-DF2 relaxation of a held top in our DFT code, with the learned potential PET-MAD choosing the steps (102 atoms): 245 s on 16 vCPUs (AMD EPYC).", "rev-vdW-DF2 force constants of an adsorbate by finite differences in our DFT code, 2 runs (102 atoms): 298 to 451 s each on 16 vCPUs (AMD EPYC, Intel Xeon)."]}